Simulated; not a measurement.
{"formula": "BaHf2O5", "space_group": "C2/m", "property": "spin–orbit splittings at the band edges", "method": {"name": "r²SCAN with spin–orbit coupling", "program": "dft", "known_error": "In our tests on 11 semiconductors with no atom heavier than tellurium, r²SCAN's split-off energies were typically 5% under the measured ones (in Carrier and Wei, arXiv:cond-mat/0403409), while its gaps are usually too narrow, and its spin splittings have had only one test against measurement (Sakano et al., arXiv:1205.3005)."}, "notes": ["The bands, and so the gap, were made self-consistent with spin–orbit coupling, with no atom moved.", "The crystal has an inversion, which with time reversal keeps every level twofold, so no band's spins are split.", "Coordinates of k are in the reciprocal axes of the conventional cell.", "The remaining notes are on the crystal's structure and ground state.", "The gap in r²SCAN is typically 20 to 30% too narrow, by our tests."], "values": {"r²SCAN_gap_without_the_coupling_eV": 4.1, "r²SCAN_gap_with_the_coupling_eV": 4.09, "valence_top_at": "near k = (0, 0.5, 0.5)", "conduction_bottom_at": "zone-boundary point k = (1, 0, −0.5)", "valence_spin_splitting_meV": 0, "valence_spin_splitting_coefficient_α_eV_Å": 0, "conduction_spin_splitting_meV": 0, "conduction_spin_splitting_coefficient_α_eV_Å": 0}, "structure": {"cell": {"a": 18.239, "b": 4.098, "c": 9.808, "beta": 102.3}, "sites": [["Ba", "2a", 0, 0, 0], ["Ba", "4i", 0.1484, 0, 0.4995], ["Hf", "4i", 0.2919, 0, 0.1292], ["Hf", "4i", 0.3421, 0, 0.8177], ["Hf", "4i", 0.462, 0, 0.2918], ["O", "2d", 0, 0.5, 0.5], ["O", "4i", 0.0379, 0, 0.7226], ["O", "4i", 0.1765, 0, 0.1612], ["O", "4i", 0.2371, 0, 0.8993], ["O", "4i", 0.297, 0, 0.6213], ["O", "4i", 0.3501, 0, 0.3193], ["O", "4i", 0.3872, 0, 0.0605], ["O", "4i", 0.4489, 0, 0.8077]], "relaxed_in": "r²SCAN", "starting_structure": "a guess, made by putting other elements into another crystal's structure, and relaxing or resizing it with learned potentials"}, "ground_state": {"method": "r²SCAN", "program": "dft", "energy_above_hull_meV_per_atom": 93, "magnetic_order": "none"}, "notes_on_the_results": {"notes": ["Without the coupling, neither edge is a threefold level that lies clear of the other bands, so no split-off energy is given."]}, "run_times": {"this_property": ["r²SCAN+SOC single point with band energies (24 atoms, 24 k-points, with a search for the band edges over many further k-points): 46 s on 16 vCPUs (AMD EPYC)."]}}